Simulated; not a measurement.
{"formula": "ZrWMoO8", "space_group": "R3", "property": "relaxed structure and formation energy", "method": {"name": "r²SCAN", "program": "dft", "known_error": "On oxides and halides in our tests, it missed measured formation enthalpies by 0.07 eV per atom and volumes by 1% on average. Its competing phases and elements may have used any of our builds. Put on one zero, their energies agreed within 0.13 meV per atom in nine of ten, but about one magnetic run in fifty ended in another state."}, "notes": ["A learned potential took the relaxation's first steps, and DFT finished it. No distortion of lower symmetry was looked for, except any that an order of spins or orbitals brings, so the crystal may be unstable against one.", "The values with spin–orbit coupling rest on a further run, with no atom moved. All the others leave it out.", "The hull is built from a list of measured and predicted phases of these elements, in the same method. Most of those were relaxed by a learned potential and then loosely by DFT, which in a few left the potential's cell as it was.", "In our tests the cohesive energies of 22 transition metals missed by 0.4 eV per atom on average, and a compound carries its elements' errors in proportion.", "A label such as Zr1 counts that element's sites, in the structure's order.", "The relaxed crystal is itself among the listed phases, one from the Materials Project.", "In a wide-gap oxide of Ti, V, Nb, Ta, Mo or W, the gap in r²SCAN is typically 0 to 15% below the measured edge of absorption, by our tests."], "structure": {"cell": {"a": 9.86, "c": 17.682}, "sites": [["Zr", "3a", 0, 0, 0], ["Zr", "3a", 0, 0, 0.2926], ["Zr", "3a", 0, 0, 0.5881], ["W", "9b", 0.0053, 0.7019, 0.8587], ["Mo", "9b", 0.0355, 0.3607, 0.3951], ["O", "9b", 0.004, 0.1731, 0.659], ["O", "9b", 0.0207, 0.1837, 0.3603], ["O", "9b", 0.0224, 0.1888, 0.0623], ["O", "9b", 0.0463, 0.5957, 0.436], ["O", "9b", 0.1173, 0.3784, 0.4841], ["O", "9b", 0.1688, 0.6872, 0.8938], ["O", "9b", 0.1669, 0.6719, 0.5954], ["O", "9b", 0.1691, 0.689, 0.1919]], "relaxed_in": "r²SCAN", "before_relaxation": {"source": "a calculated one from the Alexandria database", "space_group": "R3", "cell": {"a": 9.949, "c": 18.329}, "sites": [["Zr", "3a", 0, 0, 0], ["Zr", "3a", 0, 0, 0.2887], ["Zr", "3a", 0, 0, 0.5865], ["W", "9b", 0.0026, 0.7044, 0.8577], ["Mo", "9b", 0.0381, 0.3615, 0.3935], ["O", "9b", 0.0057, 0.1729, 0.6587], ["O", "9b", 0.0235, 0.1852, 0.3572], ["O", "9b", 0.0269, 0.1921, 0.0589], ["O", "9b", 0.0424, 0.5826, 0.4382], ["O", "9b", 0.1275, 0.3744, 0.48], ["O", "9b", 0.1679, 0.6893, 0.8949], ["O", "9b", 0.1703, 0.6749, 0.5947], ["O", "9b", 0.173, 0.6951, 0.1935]]}}, "values": {"formation_energy_eV_per_atom": -2.599, "energy_above_hull_meV_per_atom": 20, "cohesive_energy_eV_per_atom": 6.42, "band_gap_eV": 3.41, "gap_is_direct": false, "least_direct_gap_eV": 3.52, "density_g_per_cm3": 5.01, "volume_Å3_per_atom": 15.04, "magnetic_order": "none", "formation_energy_with_spin_orbit_eV_per_atom": -2.594, "band_gap_with_spin_orbit_eV": 3.37, "least_direct_gap_with_spin_orbit_eV": 3.49, "dimensions_of_bonding": 3, "is_polar": true, "nearest_neighbours_Å": {"Mo–O": 1.74, "W–O": 1.75, "Zr–O": 2.07}, "neighbours": {"Zr1, Zr2 and Zr3": "6 O at 2.07 to 2.10 Å [ZrO₆ octahedron, angles 86 to 95°]", "W": "5 O (4 at 1.75 to 1.81 and 1 at 2.35 Å)", "Mo": "5 O (4 at 1.74 to 1.80 and 1 at 2.38 Å)", "O1, O2 and O3": "1 Mo at 1.78 to 1.80 Å and 1 Zr at 2.08 to 2.10 Å (Mo–O–Zr 143 to 172°)", "O4": "1 W at 1.75 Å and 1 Mo at 2.38 Å (W–O–Mo 132°)", "O5": "1 Mo at 1.74 Å and 1 W at 2.35 Å (Mo–O–W 132°)", "O6, O7 and O8": "1 W at 1.80 to 1.81 Å and 1 Zr at 2.07 to 2.09 Å (W–O–Zr 142 to 172°)"}, "shortest_distances_of_other_pairs_Å": {"Zr–W": 3.67, "Zr–Mo": 3.68, "W–Mo": 3.74}, "lowest_mixture_of_other_formulas": [{"formula": "ZrMo2O8", "space_group": "C2/c", "share_of_atoms": 0.5, "formation_energy_eV_per_atom": -2.535, "structure_is_from": "the Materials Project"}, {"formula": "WO3", "space_group": "Pbcn", "share_of_atoms": 0.364, "formation_energy_eV_per_atom": -2.313, "structure_is_from": "the Materials Project"}, {"formula": "ZrO2", "space_group": "P2_1/c", "share_of_atoms": 0.136, "formation_energy_eV_per_atom": -3.742, "structure_is_from": "the Materials Project"}], "energy_above_that_mixture_meV_per_atom": 20}, "notes_on_the_results": {"notes": ["Through its 6 O, each Zr shares corners with 3 W and 3 Mo. Through its 5 O, W shares corners with 3 Zr and 2 Mo. Through its 5 O, Mo shares corners with 3 Zr and 2 W.", "The formation energy is relative to ω-Zr (lower in r²SCAN than its usual form), bcc W, bcc Mo and O₂ molecules.", "An estimate puts this formula's other structure higher. It rests on a stored DFT result in the DFT code's r²SCAN+D4, shifted by a fit to the scale of the DFT code's r²SCAN. Only the shift depends on a structure that a learned potential relaxed. The nearest is in space group P3m1, and is estimated to lie about 5 meV per atom higher.", "No moments survive from a start with parallel spins.", "The band gap is indirect, from the zone-boundary point k = (0, 0, 1.5) to Γ. The least direct gap lies at the zone-boundary point k = (0, 0, 1.5). Here k is in the reciprocal axes of the conventional cell."]}, "run_times": {"relaxation_and_ground_state": ["The learned potential PET-MAD, first guess at the structure, which DFT may not use (33 atoms): 17 s on 4 vCPUs (AMD EPYC).", "r²SCAN single point, 2 runs (33 atoms): 12 s (3×3×3 k-mesh, spin-polarised) and 12 s (80 k-points) on 16 vCPUs (AMD EPYC).", "r²SCAN single point (33 atoms, 3×3×3 k-mesh): 56 s on 4 vCPUs (Intel Xeon).", "r²SCAN relaxation (33 atoms, 3×3×3 k-mesh, 7 steps): 18 s on 16 vCPUs (AMD EPYC).", "r²SCAN single point with band energies, 2 runs (33 atoms, 3×3×3 k-mesh): 12 s (bands at 14 k-points) and 18 s (bands at 43 k-points) on 16 vCPUs (AMD EPYC).", "r²SCAN+SOC single point with band energies (33 atoms, 3×3×3 k-mesh, bands at 9 k-points): 29 s on 16 vCPUs (AMD EPYC).", "Together these used 32 vCPU-minutes."]}}